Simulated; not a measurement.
{"formula": "ScIn(PO4)2", "space_group": "I-4m2", "property": "orbital make-up of the electronic states", "method": {"name": "r²SCAN, with Löwdin's projections of the states", "program": "our DFT code", "known_error": "In our tests on 61 crystals, our DFT code and VASP agreed within 0.05 eV on a centre and 1 point on a share nine times in ten, but another choice of orbitals often changes a share by 10 to 60% of itself, and typically moves a centre by 0.1 eV, or by 0.3 for an early metal's d and 0.7 for a metal's p."}, "notes": ["Our DFT code projects the states on free atoms' orbitals, made orthogonal by Löwdin's method, and our own script averages over energy, so counts and shares are approximate.", "A shell's centre is the mean energy of the middle 80% of its filled states, over all its element's atoms, and its marks are the means around their 10% and 90% points. Its count includes its share of the bonds, so a formally empty shell has one too.", "What a shell has below the lowest energy that is counted, as in the 2s bands of N, O and F, is left out, so its count can be short.", "Energies are from the valence-band top, and states are counted down to −12 eV, or −17 for In 5s. A shell may have gaps between its marks, so its centre is a mean and needn't be a level. Weight in a distant band can pull a mark far out, and the centre too.", "The shares of the highest filled and the lowest empty state are means over any states that are degenerate with them. Those within 0.3 eV can differ, since a flatter band nearby can outweigh that state.", "The rest of the states lies in shells that aren't named, such as most elements' outer s, or in no orbital, as between the atoms. Most metals' empty p shells aren't projected on, so their neighbours' counts and shares take in part of that weight.", "The d shell of Sc is wide enough to take in part of the neighbours' states, so its weight in the filled states can be too high.", "These states are calculated without spin–orbit coupling, which would split In 5p.", "The remaining notes are on the crystal's structure and ground state.", "The gap in r²SCAN is typically 20 to 30% too narrow, by our tests."], "values": {"filled_shells": {"Sc 3d": {"electrons_per_atom": 1.1, "centre_eV": -3.16, "lower_mark_eV": -6.4, "upper_mark_eV": -0.9}, "In 5s": {"electrons_per_atom": 0.5, "centre_eV": -6.26, "lower_mark_eV": -8.5, "upper_mark_eV": -2.9}, "In 5p": {"electrons_per_atom": 0.7, "centre_eV": -4.74, "lower_mark_eV": -7.6, "upper_mark_eV": -1.9}, "P 3p": {"electrons_per_atom": 1.0, "centre_eV": -5.09, "lower_mark_eV": -6.3, "upper_mark_eV": -2.9}, "O 2p": {"electrons_per_atom": 5.0, "centre_eV": -2.75, "lower_mark_eV": -6.3, "upper_mark_eV": -0.5}}, "shares_within_0.3_eV_of_the_valence_band_top_percent": {"O 2p": 98, "the rest": 1}, "shares_within_0.3_eV_of_the_conduction_band_bottom_percent": {"In 5s": 52, "O 2p": 10, "Sc 3d": 6, "In 5p": 1, "the rest": 31}, "shares_of_the_highest_filled_state_percent": {"O 2p": 99, "the rest": 1}, "shares_of_the_lowest_empty_state_percent": {"In 5s": 52, "O 2p": 8, "Sc 3d": 5, "the rest": 36}}, "structure": {"cell": {"a": 6.642, "c": 5.847}, "sites": [["Sc", "2a", 0, 0, 0], ["In", "2c", 0, 0.5, 0.25], ["P", "2b", 0, 0, 0.5], ["P", "2d", 0, 0.5, 0.75], ["O", "8i", 0.177, 0, 0.6698], ["O", "8i", 0.319, 0, 0.0848]], "relaxed_in": "r²SCAN", "starting_structure": "a calculated one, made by putting other elements into a structure from the Materials Project or the Crystallography Open Database and relaxing it with the learned potential PET-OMat"}, "ground_state": {"method": "r²SCAN", "program": "our DFT code", "energy_above_hull_meV_per_atom": 17, "magnetic_order": "none"}, "run_times": {"this_property": ["Our DFT code, r²SCAN single point with density of states (12 atoms, 6×6×6 k-mesh, 13×13×13 k-mesh for the density of states): 19 s on 16 vCPUs (AMD EPYC)."]}}